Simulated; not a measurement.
{"formula": "BiGeTe3", "space_group": "C2/m", "property": "Seebeck coefficient against doping and temperature", "of": {"carriers": "holes"}, "method": {"name": "Boltzmann equation at a constant relaxation time, on r²SCAN's bands with spin–orbit coupling and without rVV10", "program": "The DFT code and BoltzTraP2 26.3.1", "known_error": "In our tests on six undoped semimetals at 300 K, it had the wrong sign in four, and missed the measured coefficients by 9 to 177 μV/K. In later tests with the DFT code on ScAs and WSi₂, whose bands overlap by over 1 eV, it had the right signs, and missed their small coefficients by up to 7 μV/K. Our only test on a doped crystal whose bands overlap by over 0.1 eV in r²SCAN was Cu₃SbSe₄, which is really a semiconductor, and there it missed measured coefficients by up to 340 μV/K."}, "notes": ["BoltzTraP2 interpolated the bands from 727 k-points that symmetry leaves distinct, and misses further points near the edges by about 11 meV.", "Each mass is that of one parabolic band with as many holes and the same conductivity or Seebeck coefficient. Those are of the holes alone, and count the undoped crystal's own among them.", "The values without an axis are for grains of all orientations side by side. In so low a symmetry the axes are the conductivity's principal ones, which are found anew at each doping and temperature.", "While one sign of carrier conducts, the coefficient depends on how the relaxation time changes with energy, and not on its length. The second set of values has scattering in proportion to the density of states, which in doped crystals missed measurements by more, nearly always falling short, and sometimes had the wrong sign. Among undoped semimetals it had the measured sign in CoSi, NbP, NbAs, TaAs and ScAs, but on r²SCAN's bands not in Fe₂VAl.", "Doping only moves the Fermi level in the static crystal's bands, which is crude at 10²¹ per cm³. Phonon drag and polarons are left out, and whether the crystal can be so doped or so heated isn't calculated."], "caution": "Some of these results are doubtful; see the notes after them.", "values": {"net_doping_per_cm3": [1e+18, 1e+19, 1e+20, 1e+21], "seebeck_coefficient_microvolt_per_K": {"300 K": [-20, -11, 64, 41], "600 K": [-30, -27, 6, 73], "900 K": [-35, -33, -18, 73]}, "seebeck_coefficient_with_scattering_by_density_of_states_microvolt_per_K": {"300 K": [-39, -34, 1, -10], "600 K": [-76, -75, -64, -12], "900 K": [-88, -88, -86, -45]}, "seebeck_coefficient_by_axis_microvolt_per_K": {"best conducting": {"300 K": [-89, -81, 10, 38], "600 K": [-99, -97, -76, 58], "900 K": [-102, -102, -96, 23]}, "second": {"300 K": [154, 154, 134, 44], "600 K": [173, 173, 167, 89], "900 K": [177, 177, 176, 125]}, "third": {"300 K": [56, 62, 91, 40], "600 K": [68, 71, 91, 74], "900 K": [87, 88, 98, 89]}}, "conductivity_over_relaxation_time_1e18_per_ohm_m_s": {"300 K": [13, 13, 15, 54], "600 K": [26, 26, 25, 48], "900 K": [38, 37, 36, 47]}, "conductivity_over_relaxation_time_by_axis_1e18_per_ohm_m_s": {"best conducting": {"300 K": [26, 25, 22, 64], "600 K": [53, 52, 46, 57], "900 K": [80, 79, 73, 60]}, "second": {"300 K": [7.0, 7.5, 14, 62], "600 K": [12, 13, 16, 54], "900 K": [16, 17, 19, 48]}, "third": {"300 K": [6.7, 6.9, 9.7, 36], "600 K": [12, 12, 13, 32], "900 K": [16, 16, 17, 32]}}, "undoped_seebeck_coefficient_microvolt_per_K": {"300 K": -22, "600 K": -31, "900 K": -35}, "undoped_seebeck_coefficient_with_scattering_by_density_of_states_microvolt_per_K": {"300 K": -39, "600 K": -76, "900 K": -88}, "undoped_seebeck_coefficient_by_axis_microvolt_per_K": {"best conducting": {"300 K": -89, "600 K": -99, "900 K": -102}, "second": {"300 K": 154, "600 K": 173, "900 K": 177}, "third": {"300 K": 55, "600 K": 68, "900 K": 87}}, "undoped_conductivity_over_relaxation_time_1e18_per_ohm_m_s": {"300 K": 13, "600 K": 26, "900 K": 38}, "undoped_conductivity_over_relaxation_time_by_axis_1e18_per_ohm_m_s": {"best conducting": {"300 K": 26, "600 K": 53, "900 K": 80}, "second": {"300 K": 7.0, "600 K": 12, "900 K": 16}, "third": {"300 K": 6.7, "600 K": 12, "900 K": 16}}, "undoped_carriers_of_each_sign_per_cm3": {"300 K": 4.9e+19, "600 K": 1.3e+20, "900 K": 2.4e+20}, "fermi_level_below_the_valence_band_top_eV": {"300 K": [0.05, 0.05, 0.08, 0.21], "600 K": [0.04, 0.04, 0.06, 0.19], "900 K": [0.01, 0.02, 0.03, 0.16]}, "conductivity_mass_in_electron_masses": {"300 K": [0.25, 0.25, 0.27, 0.52], "600 K": [0.39, 0.39, 0.41, 0.61], "900 K": [0.55, 0.55, 0.56, 0.72]}, "seebeck_mass_in_electron_masses": {"300 K": [1.3, 1.3, 1.4, 1.4], "600 K": [1.5, 1.5, 1.5, 1.5], "900 K": [1.6, 1.6, 1.6, 1.6]}, "highest_power_factor_over_relaxation_time_1e10_W_per_m_K2_s": {"300 K": 16, "600 K": 26, "900 K": 25}, "doping_at_that_power_factor_per_cm3": {"300 K": 3e+20, "600 K": 1e+21, "900 K": 1e+21}, "seebeck_coefficient_at_that_power_factor_microvolt_per_K": {"300 K": 77, "600 K": 74, "900 K": 73}, "overlap_of_these_bands_eV": 0.11}, "structure": {"cell": {"a": 24.239, "b": 4.328, "c": 6.132, "beta": 93.43}, "sites": [["Bi", "4i", 0.1145, 0, 0.1841], ["Ge", "4i", 0.3049, 0, 0.2999], ["Te", "4i", 0.1154, 0, 0.6958], ["Te", "4i", 0.2918, 0, 0.7552], ["Te", "4i", 0.4795, 0, 0.7852]], "relaxed_in": "r²SCAN+rVV10", "starting_structure": "a calculated one from the Alexandria database"}, "ground_state": {"method": "r²SCAN+rVV10", "program": "dft", "energy_above_hull_meV_per_atom": 86, "magnetic_order": "none"}, "notes_on_the_results": {"notes": ["The undoped crystal's own electrons and holes change the coefficient by 10 μV/K or more up to 10²⁰ per cm³ at 300 K, up to 10²¹ at 600 K and up to 10²¹ at 900 K, and the second set's often at heavier doping and lower temperature too. Those values, of which some even have their sign reversed, hang on the overlap, and on giving electrons and holes the same relaxation time. r²SCAN can close a real gap. HSE06 gives these bands no gap.", "The bands have an overlap of 0.11 eV, against a gap or overlap of under 0.05 eV without spin–orbit coupling. A narrow gap or an overlap can change much with the method, and these results with it.", "Within 0.3 eV of their top, the valence bands have maxima at the zone-boundary point k = (0, 0, 0.5) (one valley), at a point near k = (0.9, 0.12, −0.37) (4 valleys, 0.03 eV lower), at a point near k = (0.52, 0, 0.32) (2 valleys, 0.03 eV lower), at a point near k = (0.11, 0.25, −0.38) (4 valleys, 0.04 eV lower) and further off at other points. Here k is in the reciprocal axes of the conventional cell. Valleys with a barrier of under 15 meV between them count as one.", "If the real crystal has a gap, even HSE06 may leave it too narrow or closed, since the structure was relaxed without one, which can move the bonds that set it.", "The undoped values hang on the overlap, and the coefficient above all on the assumption that electrons and holes have the same relaxation time.", "The highest power factor is sought among the dopings of 10¹⁷ to 10²¹ per cm³ that give the coefficient the carriers' own sign, and leave the Fermi level within 0.5 eV of the overlap. At 900 K it is still rising at one of those limits. At 300, 600 and 900 K its coefficient is under 100 μV/K in size, so the carriers' own conduction of heat would leave a poor thermoelectric.", "The remaining notes are on the crystal's structure and ground state.", "The crystal lies 86 meV per atom above another structure of this formula, one built by analogy with a form of SnGeTe₃, in space group P-31m.", "The ground state's bands, in r²SCAN+rVV10, touch or overlap only slightly, and that functional can close a real gap.", "Spin–orbit coupling takes the ground state's density of states at the Fermi level from 0.05 to 0.08 per eV per atom."]}, "run_times": {"this_property": ["r²SCAN single point, 2 runs (10 atoms): 8 s (36 k-points) and 19 s (120 k-points) on 4 vCPUs (AMD EPYC).", "r²SCAN single point with band energies, 3 runs (10 atoms, 64 k-points): from 8 s (bands at 57 k-points) to 13 s (bands at 148 k-points) on 16 vCPUs (AMD EPYC), summing to 32 s.", "r²SCAN+SOC single point with band energies, 6 runs (10 atoms, 60 k-points): from 23 s (bands at 39 k-points) to 74 s (bands at 198 k-points) on 16 vCPUs, summing to 5.7 min.", "BoltzTraP2, band interpolation and Boltzmann transport (10 atoms, 9 bands, 727 irreducible k-points): 24 s on 4 vCPUs (AMD EPYC).", "BoltzTraP2, band interpolation and search for valleys (10 atoms, 9 bands, 727 irreducible k-points): 21 s on 4 vCPUs (AMD EPYC).", "Together these used 1.7 vCPU-hours."]}}